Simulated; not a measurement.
{"formula": "Li2NpSn3Se6", "space_group": "C2/m", "property": "refractive index and optical absorption", "method": {"name": "r²SCAN+rVV10 by independent particles, moved to HSE06's gap, without excitons, local fields, phonons or spin–orbit coupling", "program": "dft", "known_error": "We have no test on magnets, and in our tests on 54 other crystals with direct gaps over 1.2 eV, it missed the refractive index measured below the gap by 3% on average."}, "notes": ["In a magnet one shift for all transitions is crude, and those within an ion's own shell, which colour many such crystals, are missing. With Np, spin–orbit coupling could lower the edge by anything from almost nothing to about 1.2 eV, and no value from this spectrum is corrected for that. If p, d or f levels of Np form a band edge, spin–orbit coupling mixes them, which can brighten a weak or forbidden transition, though not one that parity forbids, and can shrink the spread between polarisations. r²SCAN+rVV10 misplaces the f levels of Np, so the transitions from or to them are unreliable.", "Spin–orbit coupling, which is left out, splits a partly filled f shell, and may change the gap and this spectrum markedly.", "The onsets share the error of HSE06's gap. We have no test on such magnets, and in our tests on four magnetic dioxides of actinides HSE06 missed the measured gap by 0.3 eV on average.", "The remaining notes are on the crystal's structure and ground state.", "A partly filled 5f shell has several states in r²SCAN, and a calculation can end in one that is up to 0.1 eV per atom above the lowest, with another gap and another ranking of the magnetic orders.", "The ground state's moments on neptunium are the spins alone, without the orbital moments that spin–orbit coupling brings. The real moments on neptunium, and their order, may be quite different, or they may vanish.", "r²SCAN puts the filled 5f levels of neptunium too high and the empty ones too low, so the real gap may be much wider than r²SCAN's.", "r²SCAN+rVV10 can choose the wrong magnetic order, or give one to a crystal that really has none."], "caution": "Some of these results are doubtful; see the notes after them.", "structure": {"cell": {"a": 7.074, "b": 12.261, "c": 7.305, "beta": 107.96}, "sites": [["Li", "4g", 0, 0.3232, 0], ["Np", "2a", 0, 0, 0], ["Sn", "2d", 0, 0.5, 0.5], ["Sn", "4h", 0, 0.1648, 0.5], ["Se", "4i", 0.2411, 0, 0.7512], ["Se", "8j", 0.2428, 0.1619, 0.2278]], "relaxed_in": "r²SCAN+rVV10", "starting_structure": "a calculated one from the Alexandria database"}, "values": {"refractive_index_at_long_wavelengths": 3.35, "electronic_permittivity": 11.2, "refractive_index_at_589_nm": 3.21, "refractive_index_at_589_nm_by_polarisation": {"at 4° from b": 3.11, "at 7° from a": 3.2, "nearly perpendicular to the ab plane": 3.32}, "birefringence_at_long_wavelengths": 0.237, "birefringence_at_589_nm": 0.211, "abbe_number": null, "onset_of_direct_absorption_at_1_per_μm_eV": 1.23, "onset_above_band_gap_eV": 0.19, "onset_of_direct_absorption_at_10_per_μm_eV": 1.52, "direct_absorption_at_589_nm_per_μm": 11, "efficiency_of_an_ideal_solar_cell_0.5_μm_thick_by_direct_absorption_percent": 26.6}, "ground_state": {"method": "r²SCAN+rVV10", "program": "dft", "energy_above_hull_meV_per_atom": 48, "magnetic_order": "antiferromagnetic"}, "notes_on_the_results": {"notes": ["Every transition is moved up by 0.47 eV, which makes the least direct gap 1.17 eV, as in HSE06. The band gap in HSE06 is 1.04 eV, and without phonons nothing is absorbed between the two.", "The transition across r²SCAN+rVV10's least direct gap is forbidden or nearly so: its Kane energy 2|p|²/m is under 0.01 eV. The first transition at that point whose mean Kane energy is 1 eV or more lies 2.13 eV higher.", "Some polarisation reaches 1 per μm at 1.21 eV, and at 1.30 eV all of them do, a spread of 0.08 eV. The first polarisation lies at 15° from c and the last at 38° from b, 85° apart.", "Up to 8 eV, the mean ε₂, smoothed by 0.1 eV, has peaks of 6.2 at 1.7 eV and 19 at 4.6 eV.", "Light of 589 nm lies above the direct gap, so the index there is the real part of a complex one, which we haven't tested and which can change fast with the wavelength. The mean index rises by 0.3749 from 656 to 486 nm, for an Abbe number of 5.9, which doesn't count, since the crystal absorbs at or near those wavelengths.", "Sunlight (AM1.5G) offers 46.1 mA/cm² above the band gap of 1.04 eV, of which a film 500 nm thick on a mirror, with no reflection at its front, absorbs 38.8 by direct transitions. With only the radiative loss of a perfect absorber with that gap, a film's efficiency would be 26.6%.", "The remaining notes are on the crystal's structure and ground state.", "The ground state's band edges weren't searched for again with spin–orbit coupling, so its gap with that may be too wide."]}, "run_times": {"this_property": ["HSE06 single point with band energies (24 atoms, 12 k-points, bands at 8 k-points, spin-polarised): 25 min on 32 vCPUs (Intel Xeon).", "PBEsol+U single point, 2 runs (24 atoms, 4 k-points, spin-polarised): 23 s to 8.9 min each on 4 vCPUs (Intel Xeon).", "PBEsol+U search for the lowest filling of the orbitals (24 atoms, 4 k-points, spin-polarised, light settings): 9.8 min on 4 vCPUs (Intel Xeon).", "HSE06 single point with band energies, with its SCF unconverged, 2 runs (24 atoms, 12 k-points, bands at 8 k-points, spin-polarised): 5.5 to 10 min each on 32 vCPUs (Intel Xeon).", "r²SCAN+rVV10 single point with independent-particle optics (24 atoms, 72 k-points, 134 empty bands, k·p interpolation between the k-points, spin-polarised): 64 min on 32 vCPUs (Intel Xeon).", "r²SCAN+rVV10 single point with independent-particle optics (24 atoms, 72 k-points, 1 k-point for the optics, 60 empty bands, spin-polarised): 24 min on 16 vCPUs (Intel Xeon).", "Together these used 64 vCPU-hours."]}}